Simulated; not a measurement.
{"material": "amorphous Al₅₈Bi₄₂ oxide", "family": "optical oxide films and glasses", "design": {"base": "Al", "second": "Bi", "second_percent": 42, "third": null, "third_percent": 0, "fourth": null, "fourth_percent": 0}, "nominal_atomic_percent": {"Al": 23.2, "Bi": 16.8, "O": 60.0}, "method": "The learned potential PET-MAD-S 1.6 cooled 6 melts of about 100 atoms (starting temperature 3400 to 4100 K) at 75 to 90 K/ps, with its pressure corrected to DFT's, to 45% of their starting temperature, and then to 300 K in a few ps. r²SCAN+rVV10 then relaxed each glass's atoms and volume at 0 K. Springs kept the hot anions from pairing. So fast a quench leaves more disorder than a real glass has, and the composition may really crystallise or unmix. VASP then calculated the cells in r²SCAN+rVV10 at one k-point, without spin. A cell counts as relaxed if no force is over 0.15 eV/Å. A learned potential proposes how the ions follow a strain or a field, and directions in which it slides are pinned. That can leave one cell's modulus a fifth too high. The moduli are Voigt's averages, an upper bound. Neighbours are counted within 1.32 times the cation's usual distance to its three nearest anions, and their means are over the cations. The mean bond length averages each kind of bond's median. The formation energy is from the elements' crystals and molecules, whose runs had their own cutoff and k-meshes, with no correction. The electrons' responses are plain r²SCAN's. ε∞ and the Born charges are from our DFT code, by perturbation theory on a 3×3×3 mesh, and the ions' part of κ from its r²SCAN+rVV10 forces at one k-point. For the charges and the ions' part, our DFT code first relaxed each cell's atoms and volume again, in r²SCAN+rVV10. ε∞, the other values and any relaxed structure shown are of the cells as VASP had relaxed them. The spectrum is VASP's, of independent electrons on a 2×2×2 mesh, with the empty bands raised by HSE06's shift. Tauc's line is fitted where α is 30,000 to 200,000 per cm, and no gap is given where it ends well below the cells' lowest transitions. The index is at 633 nm, from our DFT code's ε∞, with that spectrum's dispersion.", "check_against_measurements": {"summary": "Against measurements on dense films and bulk glasses of oxides and oxynitrides, this method's mean error, and its root-mean-square error in a change, were: density 1% low and 5% (45 cases); Young's modulus 18% low and 21% (29 cases); index 1% high and 3% (34 cases); dielectric constant κ 3% low and 37% (76 cases); Tauc gap 13% low and 23% (31 cases, and 1 with no value). Over amorphous materials of all sorts, they were 1% high and 2% for 50 bond lengths, and 1% high and 13% for 53 coordination numbers. No formation energy or thermal conductivity was compared. Those cases had ε∞, the Born charges and the forces from VASP, so the index and κ with our DFT code's haven't been compared with measurements.", "properties": {"density": {"bar": "met", "least_change_taken_as_resolved": "12%"}, "Young's modulus": {"bar": "missed, with an error in a change of 21% (23% among films), against a bar of 11% and 64% for predicting no change", "least_change_taken_as_resolved": "26%"}, "refractive index": {"bar": "missed, with an error in a change of 4.1% among films, against a bar of 3.5% and 19% for predicting no change", "least_change_taken_as_resolved": "7%"}, "dielectric constant κ": {"bar": "missed, with an error in a change of 37% (45% among films), against a bar of 15% and 90% for predicting no change", "least_change_taken_as_resolved": "57%"}, "Tauc gap": {"bar": "missed, with an error in a change of 23%, against a bar of 9% and 39% for predicting no change", "least_change_taken_as_resolved": "26%"}, "mean bond length": {"bar": "missed, with an error in a change of 2.7% among films, against a bar of 2% and 22% for predicting no change", "least_change_taken_as_resolved": "4%"}, "mean coordination number": {"bar": "missed, with an error in a change of 13% (15% among films), against a bar of 10% and 69% for predicting no change", "least_change_taken_as_resolved": "17%"}}}, "density_g_per_cm3": {"mean": 6.124, "standard_error": 0.066, "cells": 6}, "youngs_modulus_gpa": {"mean": 85.7, "standard_error": 3.961, "cells": 6}, "refractive_index": {"mean": 2.047, "standard_error": 0.012, "cells": 4}, "static_dielectric_constant": {"mean": 18.267, "standard_error": 1.704, "cells": 4}, "tauc_gap_ev": {"mean": 3.775, "standard_error": 0.064, "cells": 4}, "mean_coordination": {"mean": 4.746, "standard_error": 0.082, "cells": 6}, "mean_bond_length_angstrom": {"mean": 2.038, "standard_error": 0.006, "cells": 6}, "formation_energy_ev_per_atom": {"mean": -2.419, "standard_error": 0.007, "cells": 6}, "reuss_lower_bound_on_youngs_modulus_gpa": 80.981, "neighbours": {"Al": {"O": {"number": 4.259, "median_distance_angstrom": 1.775}}, "Bi": {"O": {"number": 5.416, "median_distance_angstrom": 2.322}}, "O": {"Al": {"number": 1.644, "median_distance_angstrom": 1.775}, "Bi": {"number": 1.519, "median_distance_angstrom": 2.322}}}, "spectrum": {"note": "Near and below the gap it includes the defect states that so fast a quench leaves.", "photon_energy_ev": [2.8, 3.3, 3.8, 4.3, 4.8, 5.3, 5.8, 6.3, 6.8], "epsilon_2": [0.0, 0.0, 0.011, 0.439, 1.436, 2.73, 3.687, 4.485, 4.72]}, "notes_on_the_results": {"remarks": ["HSE06's highest filled and lowest empty levels at Γ, which may be a defect's, lie 4.17, 3.87, 3.88, 4.11 eV apart in the cells. It puts the six levels on each side of the gap 0.78 eV further apart, on average, than r²SCAN does.", "The cells' own indices are 2.046, 2.018, 2.078, 2.046, and those cells' mean density is 6.044 g/cm³."]}, "run_times": ["melt and quench on the learned potential PET-MAD-S 1.6, 5 runs (100 atoms): 4,340 to 6,376 s each on 4 vCPUs (AMD EPYC, Intel Xeon).", "r²SCAN response to a field in our DFT code, 8 runs (100 atoms): 24 to 38 s each on one H100.", "r²SCAN+rVV10 relaxation in our DFT code, 4 runs (100 atoms): 52 to 70 s each on 8 vCPUs (AMD EPYC, Intel Xeon).", "r²SCAN+rVV10 force constants in our DFT code, along moves proposed by the learned potential PET-MAD-S 1.6, 4 runs (100 atoms): 158 to 285 s each on 8 vCPUs (AMD EPYC, Intel Xeon)."]}